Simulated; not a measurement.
{"series": "on several surfaces: first Hf(NEtMe)₄ binds at X–H and loses NEtMe as HNEtMe; and in this step NH₃ replaces the grafted group's NEtMe with NH₂, releasing HNEtMe", "what_changes": "the surface", "about": "These values are gathered from the members' own records, and the series may have further members that aren't given here. A pair of members is compared in the methods that have both. The methods disagree on it if two put it in opposite orders, each by more than any stated margin, and it's otherwise too close to tell if one is within that margin. Signs are counted likewise. A percentage is null where the mean size is within the margin. Agreement between methods doesn't show that they're right.", "quantities": [{"quantity": "the adsorption energy, in eV", "methods_and_checks": ["Plane-wave PAW DFT on slabs in the DFT code, with no zero-point terms. A learned potential proposed the structures, r²SCAN+rVV10 converged them, and any other method is a single point on those. This sort of step missed our check against measurements. Against 4 measured apparent activation energies, of silanes with silica's OH and of water with Al–CH₃, with zero-point terms added, r²SCAN+rVV10 was off by 0.27 eV on average (31% of their mean size), and too low in 2. On the same structures the error was 0.26 eV (30%) in HSE06-D3(BJ), 0.28 eV (33%) in rev-vdW-DF2, 0.48 eV (56%) in RPBE. Of 5 differences over 0.3 eV between those cases, r²SCAN+rVV10 had the right sign in 3, and was off by 0.45 eV (55%) on average. One reference was measured in supercritical CO₂, and one is our slope through two measured rates. No barrier of a metal precursor, or on a nitride, was checked. As a rough test of energies, one molecule's ligand exchanges in r²SCAN+rVV10 released this share of a whole cycle's measured heat, which includes the film's condensation: 72% for Al₂O₃. RPBE has no dispersion term, so can put a state that dispersion binds, as it does a large adsorbed molecule, far too high. The methods' agreement is therefore also counted without it."], "members": [{"member": "α-cristobalite SiO₂(101) with 4.9 single silanols per nm²", "note": "Its own record lists a doubt.", "r²SCAN+rVV10": -0.79, "HSE06-D3(BJ)": -0.76, "rev-vdW-DF2": -0.75, "RPBE": -0.28, "ωB97M-V": -0.72}, {"member": "β-Si₃N₄(0001) with 6.0 NH₂ and 6.0 NH per nm²", "note": "In its adsorbed state a bond of the surface's own has already changed.", "r²SCAN+rVV10": -0.7, "HSE06-D3(BJ)": -0.71, "rev-vdW-DF2": -0.64, "RPBE": -0.41, "ωB97M-V": -0.62}], "agreement": {"margin": 0.03, "all methods but RPBE": {"on_each_member's_sign": {"agree": 2, "disagree": 0}, "on_each_pair's_order": {"agree": 1, "disagree": 0}}, "all methods": {"on_each_member's_sign": {"agree": 2, "disagree": 0}, "on_each_pair's_order": {"agree": 0, "disagree": 1}}, "HSE06-D3(BJ) against r²SCAN+rVV10": {"on_each_member's_sign": {"agree": 2, "disagree": 0}, "on_each_pair's_order": {"agree": 1, "disagree": 0}, "mean_difference": 0.01, "mean_absolute_difference_as_percent_of_the_mean_size": 2.7, "mean_absolute_difference_in_changes_between_members_as_percent_of_their_mean_size": 44.4}, "rev-vdW-DF2 against r²SCAN+rVV10": {"on_each_member's_sign": {"agree": 2, "disagree": 0}, "on_each_pair's_order": {"agree": 1, "disagree": 0}, "mean_difference": 0.05, "mean_absolute_difference_as_percent_of_the_mean_size": 6.7, "mean_absolute_difference_in_changes_between_members_as_percent_of_their_mean_size": 22.2}, "ωB97M-V against r²SCAN+rVV10": {"on_each_member's_sign": {"agree": 2, "disagree": 0}, "on_each_pair's_order": {"agree": 1, "disagree": 0}, "mean_difference": 0.075, "mean_absolute_difference_as_percent_of_the_mean_size": 10.1, "mean_absolute_difference_in_changes_between_members_as_percent_of_their_mean_size": 11.1}, "RPBE against r²SCAN+rVV10": {"on_each_member's_sign": {"agree": 2, "disagree": 0}, "on_each_pair's_order": {"agree": 0, "disagree": 1}, "mean_difference": 0.4, "mean_absolute_difference_as_percent_of_the_mean_size": 53.7, "mean_absolute_difference_in_changes_between_members_as_percent_of_their_mean_size": 244.4}}}, {"quantity": "the reaction energy, in eV", "methods_and_checks": ["Plane-wave PAW DFT on slabs in the DFT code, with no zero-point terms. A learned potential proposed the structures, r²SCAN+rVV10 converged them, and any other method is a single point on those. This sort of step missed our check against measurements. Against 4 measured apparent activation energies, of silanes with silica's OH and of water with Al–CH₃, with zero-point terms added, r²SCAN+rVV10 was off by 0.27 eV on average (31% of their mean size), and too low in 2. On the same structures the error was 0.26 eV (30%) in HSE06-D3(BJ), 0.28 eV (33%) in rev-vdW-DF2, 0.48 eV (56%) in RPBE. Of 5 differences over 0.3 eV between those cases, r²SCAN+rVV10 had the right sign in 3, and was off by 0.45 eV (55%) on average. One reference was measured in supercritical CO₂, and one is our slope through two measured rates. No barrier of a metal precursor, or on a nitride, was checked. As a rough test of energies, one molecule's ligand exchanges in r²SCAN+rVV10 released this share of a whole cycle's measured heat, which includes the film's condensation: 72% for Al₂O₃. RPBE has no dispersion term, so can put a state that dispersion binds, as it does a large adsorbed molecule, far too high. The methods' agreement is therefore also counted without it."], "members": [{"member": "α-cristobalite SiO₂(101) with 4.9 single silanols per nm²", "note": "Its own record lists a doubt.", "r²SCAN+rVV10": -0.06, "HSE06-D3(BJ)": -0.09, "rev-vdW-DF2": -0.08, "RPBE": -0.64, "ωB97M-V": -0.03}, {"member": "β-Si₃N₄(0001) with 6.0 NH₂ and 6.0 NH per nm²", "note": "In RPBE another of its products lies lower.", "r²SCAN+rVV10": -0.13, "HSE06-D3(BJ)": -0.13, "rev-vdW-DF2": -0.13, "RPBE": -0.57, "ωB97M-V": -0.1}], "agreement": {"margin": 0.03, "all methods but RPBE": {"on_each_member's_sign": {"agree": 1, "disagree": 0, "too_close_to_tell": 1}, "on_each_pair's_order": {"agree": 1, "disagree": 0}}, "all methods": {"on_each_member's_sign": {"agree": 1, "disagree": 0, "too_close_to_tell": 1}, "on_each_pair's_order": {"agree": 0, "disagree": 1}}, "HSE06-D3(BJ) against r²SCAN+rVV10": {"on_each_member's_sign": {"agree": 2, "disagree": 0}, "on_each_pair's_order": {"agree": 1, "disagree": 0}, "mean_difference": -0.015, "mean_absolute_difference_as_percent_of_the_mean_size": 15.8, "mean_absolute_difference_in_changes_between_members_as_percent_of_their_mean_size": 42.9}, "rev-vdW-DF2 against r²SCAN+rVV10": {"on_each_member's_sign": {"agree": 2, "disagree": 0}, "on_each_pair's_order": {"agree": 1, "disagree": 0}, "mean_difference": -0.01, "mean_absolute_difference_as_percent_of_the_mean_size": 10.5, "mean_absolute_difference_in_changes_between_members_as_percent_of_their_mean_size": 28.6}, "ωB97M-V against r²SCAN+rVV10": {"on_each_member's_sign": {"agree": 1, "disagree": 0, "too_close_to_tell": 1}, "on_each_pair's_order": {"agree": 1, "disagree": 0}, "mean_difference": 0.03, "mean_absolute_difference_as_percent_of_the_mean_size": 31.6, "mean_absolute_difference_in_changes_between_members_as_percent_of_their_mean_size": 0.0}, "RPBE against r²SCAN+rVV10": {"on_each_member's_sign": {"agree": 2, "disagree": 0}, "on_each_pair's_order": {"agree": 0, "disagree": 1}, "mean_difference": -0.51, "mean_absolute_difference_as_percent_of_the_mean_size": 536.8, "mean_absolute_difference_in_changes_between_members_as_percent_of_their_mean_size": 200.0}}}]}